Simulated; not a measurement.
{"formula": "BaNbO2(AsO4)", "space_group": "P2_1/c", "property": "electric field gradients and quadrupole couplings", "method": {"name": "r²SCAN", "program": "dft", "known_error": "In our tests on 74 crystals, 83 quadrupole couplings of various elements lay typically 10% from the measured ones, and within 25% four times in five, though small ones can be far off."}, "notes": ["The gradients are for atoms at rest. Vzz is the tensor's principal value of largest size. A coupling is the size of eQVzz/h, for the isotope's tabulated quadrupole moment Q (Stone, IAEA, INDC(NDS)-0833, 2021). A site's number counts its element's sites in the structure's order.", "The remaining notes are on the crystal's structure and ground state.", "In a wide-gap oxide of Ti, V, Nb, Ta, Mo or W, the gap in r²SCAN is typically 0 to 15% below the measured edge of absorption, by our tests."], "values": {"sites": {"Ba": {"Vzz_1e21_V_per_m2": -10.2, "asymmetry": 0.28, "isotope": "137Ba", "quadrupole_coupling_size_MHz": 58.3, "highest_NQR_line_MHz": 29.5}, "Nb": {"Vzz_1e21_V_per_m2": -14.1, "asymmetry": 0.45, "isotope": "93Nb", "quadrupole_coupling_size_MHz": 109, "highest_NQR_line_MHz": 17.9}, "As": {"Vzz_1e21_V_per_m2": -7.58, "asymmetry": 0.51, "Vzz_axis": "towards a neighbouring O", "isotope": "75As", "quadrupole_coupling_size_MHz": 57.0, "highest_NQR_line_MHz": 29.7}, "O1": {"Vzz_1e21_V_per_m2": -3.26, "asymmetry": 0.68, "isotope": "17O", "quadrupole_coupling_size_MHz": 2.02, "highest_NQR_line_MHz": 0.562}, "O2": {"Vzz_1e21_V_per_m2": 13.5, "asymmetry": 0.05, "isotope": "17O", "quadrupole_coupling_size_MHz": 8.38, "highest_NQR_line_MHz": 2.51}, "O3": {"Vzz_1e21_V_per_m2": 12.4, "asymmetry": 0.21, "isotope": "17O", "quadrupole_coupling_size_MHz": 7.68, "highest_NQR_line_MHz": 2.28}, "O4": {"Vzz_1e21_V_per_m2": 1.19, "asymmetry": 0.55, "isotope": "17O", "quadrupole_coupling_size_MHz": 0.736, "highest_NQR_line_MHz": 0.21}, "O5": {"Vzz_1e21_V_per_m2": 11.9, "asymmetry": 0.19, "isotope": "17O", "quadrupole_coupling_size_MHz": 7.34, "highest_NQR_line_MHz": 2.19}, "O6": {"Vzz_1e21_V_per_m2": 12.0, "asymmetry": 0.2, "isotope": "17O", "quadrupole_coupling_size_MHz": 7.45, "highest_NQR_line_MHz": 2.22}}}, "structure": {"cell": {"a": 5.97, "b": 10.432, "c": 9.033, "beta": 91.77}, "sites": [["Ba", "4e", 0.1283, 0.1959, 0.4267], ["Nb", "4e", 0.3489, 0.5955, 0.4095], ["As", "4e", 0.3388, 0.6046, 0.7884], ["O", "4e", 0.0851, 0.6491, 0.3356], ["O", "4e", 0.1224, 0.5677, 0.8898], ["O", "4e", 0.2574, 0.6592, 0.6167], ["O", "4e", 0.3299, 0.0749, 0.9665], ["O", "4e", 0.4881, 0.0352, 0.2756], ["O", "4e", 0.4924, 0.2205, 0.6357]], "relaxed_in": "r²SCAN", "starting_structure": "a guess, made by putting other elements into another crystal's structure, and relaxing or resizing it with learned potentials"}, "ground_state": {"method": "r²SCAN", "program": "dft", "energy_above_hull_meV_per_atom": 0, "magnetic_order": "none"}, "notes_on_the_results": {"notes": ["By Löwdin's projections, As's p orbital along the axis of Vzz holds 0.66 electrons, and the two across it 0.66 each on average. These counts move charge from anions to cations, so they compare only between sites with like neighbours, and to about 0.03 electron. In our tests an imbalance of under 0.2 electron followed the gradient poorly."]}, "run_times": {"this_property": ["r²SCAN single point with electric field gradients (36 atoms, 64 k-points): 19 s on 16 vCPUs (AMD EPYC).", "r²SCAN single point (36 atoms, 64 k-points): 28 s on 16 vCPUs (AMD EPYC).", "Together these used 13 vCPU-minutes."]}}